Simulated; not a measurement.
{"formula": "TiCl4", "space_group": "P2_1/c", "property": "a calculation that gave no result", "of": "relaxed structure and ground state", "method": {"name": "AM05", "program": "VASP 6.6.1", "in_general": "The crystal is relaxed with density functional theory in VASP, a plane-wave PAW code, using AM05, a GGA functional, with spin. DFT starts from a learned potential's guess (PET-MAD or PET-OMat) where that lies near the starting structure, and from the starting structure too where the guess goes far. A few collinear magnetic orders are tried wherever a moment survives, and the relaxation keeps the starting symmetry unless such an order lowers it. All this is at 0 K, for perfectly ordered crystals, without zero-point energy, spin–orbit coupling, a Hubbard U or long-range dispersion forces. VASP gives the energies, forces and stresses, and our own optimiser moves the atoms and the cell, with the stress corrected for the finite cutoff."}, "notes": ["Its times may leave out other runs that it had begun."], "structure": {"relaxed_in": null, "starting_structure": "a measured one from the Crystallography Open Database", "before_relaxation": {"space_group": "P2_1/c", "cell": {"a": 9.67, "b": 6.474, "c": 9.682, "beta": 102.17}, "sites": [["Ti", "4e", 0.2491, 0.0767, 0.3667], ["Cl", "4e", 0.0686, 0.0749, 0.1911], ["Cl", "4e", 0.1932, 0.5797, 0.0447], ["Cl", "4e", 0.3102, 0.1077, 0.9235], ["Cl", "4e", 0.4228, 0.5833, 0.8043]]}}, "notes_on_the_results": {"notes": ["The electrons did not reach self-consistency."]}, "run_times": {"this_calculation": ["VASP, AM05 single point (20 atoms, 12 k-points, spin-polarised, light settings): 56 s on 32 vCPUs (Intel Xeon).", "The learned potential PET-OMat, finite-difference Hessian to precondition DFT's relaxation, 2 runs (20 atoms): 9 to 12 s each on 4 vCPUs (AMD EPYC).", "VASP, AM05 relaxation (20 atoms, 12 k-points, 18 steps): 92 min on 32 vCPUs (Intel Xeon).", "VASP, AM05 relaxation, with its SCF unconverged, 2 runs (20 atoms, 9 k-points): 47 min to 3.5 h each on 32 vCPUs.", "VASP, check of an input that wasn't run, unfinished: 2 s on 32 vCPUs (Intel Xeon).", "Together these used 185 vCPU-hours."]}}